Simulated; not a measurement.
{"formula": "Fe5Ir", "space_group": "Cmmm", "property": "optical response and colour of a metal", "method": {"name": "r²SCAN", "program": "dft", "known_error": "In our tests on 21 metals, its reflectance near 633 nm missed the measured one by 4 percentage points in the median, but by 19 to 28 in copper, TiN and AuAl₂, and in an earlier test by 38 in VN."}, "notes": ["The spectrum is that of independent particles, without local fields or spin–orbit coupling. The free electrons' damping isn't calculated, but taken as 0.1 eV. The transitions between bands are smeared by 0.1 eV, and their lifetimes, which would smooth peaks and dips, are left out.", "A reflectance is a flat surface's at normal incidence, and the colour is that of its mirror reflection in daylight. They and ε are means over polarisations. The film is free-standing and has that mean ε, and the sunlight is AM1.5G. The sphere is far smaller than the wavelength, and a value for a range is a mean over photon energy. The dip is the lowest clear local minimum from 390 to 750 nm, and its place is only rough.", "These are the figures of the magnetic order that is given, and can change much with that order. The plasma energy and colour can be far off if the moments are false.", "The lowest plasmon is taken as the first energy at which ε₁ rises through zero with an ε₂ under 2, or under 5 if that zero is sharp. The strongest peak of energy loss can lie far higher. Over 8 eV ε₁ often grazes zero, so the plasmon can be many eV wide, and another zero could have counted. Its energy hasn't been tested against measurement.", "The remaining notes are on the crystal's structure and ground state.", "r²SCAN puts the magnetic metals Cr, Fe and Co too low in energy beside many of their compounds, so one that has been made can seem unstable, most of all where that element is among its competing phases.", "The magnetic orders were compared without spin–orbit coupling, which is strong on Ir, and can change which is lowest.", "r²SCAN can give a metal moments that are too large, or that the real one lacks, and can choose the wrong order."], "caution": "The crystal's structure or ground state is in some doubt; see the notes after the results.", "structure": {"cell": {"a": 2.899, "b": 12.364, "c": 4.148}, "sites": [["Fe", "2a", 0, 0, 0], ["Fe", "4i", 0, 0.3316, 0], ["Fe", "4j", 0, 0.1701, 0.5], ["Ir", "2c", 0.5, 0, 0.5]], "relaxed_in": "r²SCAN", "starting_structure": "a calculated one from the Alexandria database"}, "values": {"unscreened_plasma_energy_of_free_electrons_eV": 5.41, "least_unscreened_plasma_energy_over_polarisations_eV": 5.31, "polarisation_of_plasmon_and_onset": "none, as they are those of the mean ε", "lowest_plasmon_eV": 15.45, "interband_onset_eV": null, "reflectance_percent": {"450 nm": 51, "550 nm": 55, "633 nm": 57, "650 nm": 57}, "permittivity_at_633_nm": {"ε1": -1.9, "ε2": 22}, "dip_in_reflectance": {"wavelength_nm": 470, "reflectance_percent": 51}, "interband_ε2": {"0.5 eV": 58, "0.75 eV": 36, "1 eV": 33, "1.25 eV": 28, "1.5 eV": 25, "2 eV": 21, "3 eV": 17, "5 eV": 6.9}, "plasmonic_quality_−ε1/ε2_at_633_nm": 0.09, "colour_CIELAB": {"L*": 79, "a*": 1, "b*": 3, "C*": 4}, "sunlight_absorbed_by_an_opaque_piece_percent": 39, "daylight_through_a_10_nm_film_percent": 22, "width_of_hyperbolic_range_eV": 0.0, "absorption_of_a_small_sphere_in_water_um2_per_um3": {"400 to 700 nm": 14, "700 to 1350 nm": 5.1}, "mean_interband_ε2_from_800_to_2500_nm": 34}, "ground_state": {"method": "r²SCAN", "program": "dft", "energy_above_hull_meV_per_atom": 7, "magnetic_order": "ferromagnetic"}, "notes_on_the_results": {"notes": ["The free electrons' plasma energy is 5.41 eV (5.5 along a, 5.3 along b and 5.4 along c). The mean ε₁ first rises through zero at 2.54 eV, but with an ε₂ of 17 that is too damped to count as a plasmon. The lowest zero that is sharp, or has little loss, is the plasmon at 15.45 eV.", "The mean ε₂ of the transitions between bands is already over 1 at 0.3 eV, the lowest energy that is looked at, so no onset is given. A clear window, in which it stays under 1 just above the plasmon, is looked for only where the plasmon lies under 5 eV.", "At 633 nm, depending on the polarisation, it reflects 59% along a, 56% along b and 55% along c, a contrast of 4 points.", "The absorption of a small sphere of it in water has no strong, clear peak between 0.5 and 5 eV, but rises to 76 μm² per μm³ by 5 eV. The sphere's plasmon needs ε₁ near −3.5 and a small ε₂.", "From 2.26 eV to 3.43 eV, ε₁ is negative for one polarisation and positive for another, and that is the widest of several such stretches. But to count as hyperbolic it has to be larger in size than ε₂ in both, and no such range is 0.05 eV wide. Within that stretch it comes nearest at 2.56 eV, where ε is −1.2 + 18i along a, 0.57 + 16i along b and 1.2 + 19i along c.", "The remaining notes are on the crystal's structure and ground state.", "The crystal's relaxation moved far from the starting structure.", "The crystal's relaxation began in space group Amm2 with 6 atoms in the primitive cell, and ended within 0.03 Å of the higher symmetry of space group Cmmm.", "Another structure of this formula, one from Alexandria in space group Cmmm too but with its atoms arranged differently, lies 6 meV per atom below the crystal."]}, "run_times": {"this_property": ["r²SCAN single point with independent-particle optics (6 atoms, 1,296 k-points, 113 bands, k·p interpolation between the k-points, spin-polarised): 4.2 min on 4 vCPUs (AMD EPYC)."]}}